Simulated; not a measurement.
{"formula": "Pd8Zn2Se", "space_group": "Immm", "property": "orbital make-up of the electronic states", "method": {"name": "r²SCAN, with Löwdin's projections of the states", "program": "our DFT code", "known_error": "In our tests on 61 crystals, our DFT code and VASP agreed within 0.05 eV on a centre and 1 point on a share nine times in ten, but another choice of orbitals often changes a share by 10 to 60% of itself, and typically moves a centre by 0.1 eV, or by 0.3 for an early metal's d and 0.7 for a metal's p."}, "notes": ["Our DFT code projects the states on free atoms' orbitals, made orthogonal by Löwdin's method, and our own script averages over energy, so counts and shares are approximate.", "A shell's centre is the mean energy of the middle 80% of its filled states, over all its element's atoms, and its marks are the means around their 10% and 90% points. Its count includes its share of the bonds, so a formally empty shell has one too.", "In our tests against measurement (in arXiv:1505.05245 and arXiv:2007.11150), r²SCAN put the d states of Zn and Cd 1.6 to 3.2 eV too high.", "Energies are from the Fermi level, and states are counted down to −12 eV, or −17 for Zn 3d and Se 4p. A shell may have gaps between its marks, so its centre is a mean and needn't be a level. Weight in a distant band can pull a mark far out, and the centre too.", "Densities of states are of both spins, and are converged to about 5%, except beside narrow peaks and in dips. Those at the Fermi level are averaged over about 0.1 eV, so beside a steep edge they take in its tail.", "The rest of the states lies in shells that aren't named, such as most elements' outer s, or in no orbital, as between the atoms. Most metals' empty p shells aren't projected on, so their neighbours' counts and shares take in part of that weight.", "These states are calculated without spin–orbit coupling, which would split Se 4p."], "structure": {"cell": {"a": 4.444, "b": 5.654, "c": 13.371}, "sites": [["Pd", "4g", 0, 0.2594, 0], ["Pd", "4i", 0, 0, 0.1835], ["Pd", "8l", 0, 0.2395, 0.356], ["Zn", "4j", 0.5, 0, 0.3165], ["Se", "2b", 0, 0.5, 0.5]], "relaxed_in": "r²SCAN", "starting_structure": "a calculated one from the Alexandria database"}, "values": {"filled_shells": {"Pd 4d": {"electrons_per_atom": 9.4, "centre_eV": -2.67, "lower_mark_eV": -4.8, "upper_mark_eV": -0.9}, "Zn 3d": {"electrons_per_atom": 10.0, "centre_eV": -6.97, "lower_mark_eV": -7.1, "upper_mark_eV": -6.4}, "Se 4p": {"electrons_per_atom": 4.2, "centre_eV": -5.72, "lower_mark_eV": -7.2, "upper_mark_eV": -1.1}}, "states_at_the_fermi_level_per_eV_per_atom": 0.36, "mean_states_per_eV_per_atom_in_ranges_from_the_fermi_level": {"−1.5 to 0 eV": 1.16, "−0.3 to 0 eV": 0.38, "0 to 0.3 eV": 0.38, "0 to 1.5 eV": 0.32}, "shares_at_the_fermi_level_percent": {"Pd 4d": 64, "Se 4p": 13, "the rest": 23}, "states_at_the_fermi_level_per_eV_per_atom_of_its_element": {"Pd 4d": 0.31, "Zn 3d": 0.006, "Se 4p": 0.51}}, "ground_state": {"method": "r²SCAN", "program": "our DFT code", "energy_above_hull_meV_per_atom": 55, "magnetic_order": "none"}, "notes_on_the_results": {"notes": ["Within 1.5 eV of the Fermi level the density of states, per eV and atom and averaged over about 0.1 eV, is highest (1.98) at −1.20 eV. Within 1.5 eV of the Fermi level it is lowest (0.23) at +1.15 eV.", "The remaining notes are on the crystal's structure and ground state.", "Another structure of this formula, one from OQMD in space group P4/mmm, lies 30 meV per atom below the crystal."]}, "run_times": {"this_property": ["Our DFT code, r²SCAN single point with density of states (11 atoms, 9×9×9 k-mesh, 16×16×16 k-mesh for the density of states): 2.3 min on 16 vCPUs (Intel Xeon)."]}}